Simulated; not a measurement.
{"formula": "Cs2NaSmI6", "space_group": "Fm-3m", "property": "electric field gradients and quadrupole couplings", "method": {"name": "r²SCAN+rVV10", "program": "our DFT code", "known_error": "In our tests on 74 crystals, 83 quadrupole couplings of various elements lay typically 10% from the measured ones, and within 25% four times in five, though small ones can be far off."}, "notes": ["The gradients are for atoms at rest. Vzz is the tensor's principal value of largest size. A coupling is the size of eQVzz/h, for the isotope's tabulated quadrupole moment Q (Stone, IAEA, INDC(NDS)-0833, 2021).", "Spin–orbit coupling is left out, which can move the gradients at and beside I. In our tests it moved some heavy elements' by next to nothing, and Bi's in Bi₂Se₃ by over half.", "Any hyperfine field from the 4f moments of Sm is left out.", "The remaining notes are on the crystal's structure and ground state.", "Sm is calculated as trivalent, with its 4f electrons held in the core, so their moment and levels are left out. Its PAW file is pslibrary's, regenerated with an added f projector that was set by agreement with VASP.", "Sm's empty 4f level may really lie below the conduction band, and narrow the gap.", "The gap in r²SCAN+rVV10 is usually too narrow, unless a real 4f level lies inside it.", "With spin–orbit coupling a gap in r²SCAN+rVV10 is usually too narrow, so it needn't be nearer the real one than the gap without.", "The ground state's values with spin–orbit coupling are our DFT code's without it, plus the changes that VASP finds in r²SCAN, since our DFT code can't add it with our PAW files that hold 4f electrons in the core."], "caution": "The crystal's structure or ground state is in some doubt; see the notes after the results.", "values": {"sites": {"Cs": {"Vzz_1e21_V_per_m2": 0.0}, "Na": {"Vzz_1e21_V_per_m2": 0.0}, "Sm": {"Vzz_1e21_V_per_m2": 0.0}, "I": {"Vzz_1e21_V_per_m2": 11.4, "asymmetry": 0.0, "Vzz_axis": "along ⟨100⟩ (along its bonds to Na and Sm)", "isotope": "127I", "quadrupole_coupling_size_MHz": 189, "highest_NQR_line_MHz": 56.6}}}, "structure": {"cell": {"a": 12.198}, "sites": [["Cs", "8c", 0.25, 0.25, 0.25], ["Na", "4a", 0, 0, 0], ["Sm", "4b", 0.5, 0.5, 0.5], ["I", "24e", 0.2507, 0, 0]], "relaxed_in": "r²SCAN+rVV10", "starting_structure": "a calculated one from the Open Quantum Materials Database"}, "ground_state": {"method": "r²SCAN+rVV10", "program": "our DFT code", "energy_above_hull_meV_per_atom": 15, "magnetic_order_without_4f_moments": "none"}, "notes_on_the_results": {"notes": ["Among the atoms of I, Vzz lies along 3 different directions.", "By Löwdin's projections, I's p orbital along the axis of Vzz holds 1.76 electrons, and the two across it 1.85 each on average. These counts move charge from anions to cations, so they compare only between sites with like neighbours, and to about 0.03 electron. In our tests an imbalance of under 0.2 electron followed the gradient poorly.", "The remaining notes are on the crystal's structure and ground state.", "The ground state's band edges weren't searched for again with spin–orbit coupling, so its gap with that may be too wide."]}, "run_times": {"this_property": ["Our DFT code, r²SCAN+rVV10 single point with electric field gradients (10 atoms, 5×5×5 k-mesh): 16 s on 4 vCPUs (AMD EPYC).", "Our DFT code, r²SCAN+rVV10 single point (10 atoms, 5×5×5 k-mesh): 13 s on 4 vCPUs (AMD EPYC).", "Together these used 1.9 vCPU-minutes."]}}